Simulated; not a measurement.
{"formula": "Li7O2Br3", "space_group": "I4/mmm", "property": "Seebeck coefficient against doping and temperature", "of": {"carriers": "electrons"}, "method": {"name": "Boltzmann equation at a constant relaxation time, on HSE06's bands with spin–orbit coupling, as our own script fitted them to its levels and r²SCAN's", "program": "The DFT code and BoltzTraP2 26.3.1", "known_error": "In our only tests with gaps over 1 eV in r²SCAN, on three oxides and TiCoSb, whose gaps reach 2.2 eV, it fell short of all 14 measured coefficients, typically by a third. Our checks add no k-points between the lines that a note describes, so a value can occasionally be off by several times what they show, above all where many bands cross near an edge, as in a supercell."}, "notes": ["Each mass is that of one parabolic band with as many electrons and the same conductivity or Seebeck coefficient.", "The values without an axis are for grains of all orientations side by side.", "While one sign of carrier conducts, the coefficient depends on how the relaxation time changes with energy, and not on its length. The second set of values has scattering in proportion to the density of states, which in doped crystals missed measurements by more, nearly always falling short, and sometimes had the wrong sign.", "Doping only moves the Fermi level in the static crystal's bands, which is crude at 10²¹ per cm³. Phonon drag and polarons are left out, and whether the crystal can be so doped or so heated isn't calculated.", "The remaining notes are on the crystal's structure and ground state.", "The gap in r²SCAN is typically 20 to 30% too narrow, by our tests."], "structure": {"cell": {"a": 3.931, "c": 21.619}, "sites": [["Li", "2a", 0, 0, 0], ["Li", "4e", 0, 0, 0.1785], ["Li", "8g", 0, 0.5, 0.0923], ["O", "4e", 0, 0, 0.0912], ["Br", "2b", 0, 0, 0.5], ["Br", "4e", 0, 0, 0.3119]], "relaxed_in": "r²SCAN", "starting_structure": "a calculated one from the Materials Project"}, "values": {"net_doping_per_cm3": [1e+18, 1e+19, 1e+20, 1e+21], "seebeck_coefficient_microvolt_per_K": {"300 K": [-391, -202, -63, -46], "600 K": [-485, -290, -125, -82], "900 K": [-557, -361, -190, -110]}, "seebeck_coefficient_with_scattering_by_density_of_states_microvolt_per_K": {"300 K": [-345, -160, -36, -2], "600 K": [-431, -237, -71, 5], "900 K": [-481, -285, -104, -3]}, "seebeck_coefficient_by_axis_microvolt_per_K": {"a": {"300 K": [-392, -202, -64, -52], "600 K": [-487, -293, -130, -91], "900 K": [-566, -371, -203, -119]}, "c": {"300 K": [-391, -201, -61, -14], "600 K": [-479, -284, -111, -32], "900 K": [-533, -336, -154, -54]}}, "conductivity_over_relaxation_time_1e18_per_ohm_m_s": {"300 K": [0.06, 0.6, 5.5, 41], "600 K": [0.057, 0.57, 5.3, 39], "900 K": [0.053, 0.52, 4.9, 38]}, "conductivity_over_relaxation_time_by_axis_1e18_per_ohm_m_s": {"a": {"300 K": [0.062, 0.62, 5.7, 53], "600 K": [0.059, 0.59, 5.6, 51], "900 K": [0.056, 0.56, 5.4, 49]}, "c": {"300 K": [0.056, 0.56, 5.0, 17], "600 K": [0.052, 0.52, 4.7, 17], "900 K": [0.046, 0.45, 4.0, 16]}}, "fermi_level_above_the_conduction_band_bottom_eV": {"300 K": [-0.05, 0.02, 0.16, 0.48], "600 K": [-0.16, -0.04, 0.14, 0.46], "900 K": [-0.3, -0.11, 0.11, 0.44]}, "conductivity_mass_in_electron_masses": {"300 K": [0.47, 0.47, 0.51, 0.69], "600 K": [0.49, 0.5, 0.54, 0.71], "900 K": [0.53, 0.54, 0.57, 0.74]}, "seebeck_mass_in_electron_masses": {"300 K": [0.45, 0.45, 0.46, 1.6], "600 K": [0.47, 0.47, 0.51, 1.4], "900 K": [0.54, 0.55, 0.63, 1.3]}, "highest_power_factor_over_relaxation_time_1e10_W_per_m_K2_s": {"300 K": 8.8, "600 K": 27, "900 K": 46}, "doping_at_that_power_factor_per_cm3": {"300 K": 9e+20, "600 K": 1e+21, "900 K": 1e+21}, "seebeck_coefficient_at_that_power_factor_microvolt_per_K": {"300 K": -48, "600 K": -82, "900 K": -110}, "with_a_coefficient_of_at_least_100_microvolt_per_K": {"highest_power_factor_over_relaxation_time_1e10_W_per_m_K2_s": {"300 K": 2.7, "600 K": 8.9}, "doping_at_that_power_factor_per_cm3": {"300 K": 3e+19, "600 K": 2e+20}, "seebeck_coefficient_at_that_power_factor_microvolt_per_K": {"300 K": -133, "600 K": -101}}, "gap_of_these_bands_eV": 5.92}, "ground_state": {"method": "r²SCAN", "program": "dft", "energy_above_hull_meV_per_atom": 23, "magnetic_order": "none"}, "notes_on_the_results": {"notes": ["The bands are r²SCAN's, corrected by a fit to HSE06's own levels at 52 k-points. Near the edges the fit misses a point that is left out of it by about 3 meV, on average.", "The bands have a gap of 5.92 eV, against a gap of 5.28 eV in r²SCAN with spin–orbit coupling.", "Within 0.3 eV of their bottom, the conduction bands have minima at Γ (one valley).", "The sums count the calculated bands' states within 1.2 eV of the band edges, with BoltzTraP2's limit on the Fermi function's argument (fd._FD_XMAX) set to 60. For the second set, our script finds the mean squared velocity at each energy in bins of 0.005 meV, on up to eight randomly shifted k-meshes.", "BoltzTraP2 interpolated the bands from 517 k-points that symmetry leaves distinct, and misses further points near the edges by about 1 meV. The crystal's lattice planes lie up to 10.8 Å apart, so each k-point near a band edge was put on a line of 16 across the zone, at right angles to those planes. As a check, the sums were repeated with lines of half as many, and with a Fourier series that is smoother from one line to the next, each time with other random shifts. That changes the given tables of Seebeck coefficients and conductivities by 1% or less, with a coefficient's size taken as at least 86 μV/K and at most 500.", "The highest power factor is sought among the dopings of 10¹⁷ to 10²¹ per cm³ that give the coefficient the carriers' own sign, and leave the Fermi level within 0.5 eV of the gap. At 600 and 900 K it is still rising at one of those limits. At 300 and 600 K its coefficient is under 100 μV/K in size, so the carriers' own conduction of heat would leave a poor thermoelectric."]}, "run_times": {"this_property": ["r²SCAN+SOC single point with band energies, 4 runs (12 atoms, 64 k-points): from 5 s (bands at 10 k-points) to 13 s (bands at 120 k-points) on 16 vCPUs (AMD EPYC), summing to 33 s.", "Gaussian-process model of a hybrid's correction to the bands, 3 runs: 1 to 2 s each on 4 vCPUs (AMD EPYC), summing to 4 s.", "HSE06+SOC single point with band energies, 2 runs (12 atoms, 49 k-points, light settings): 51 s (bands at 19 k-points) and 59 s (bands at 23 k-points) on 16 vCPUs (AMD EPYC).", "r²SCAN+SOC single point with band energies, 2 runs (12 atoms, 64 k-points, bands at 198 k-points): 14 to 18 s each on 16 vCPUs (Intel Xeon).", "BoltzTraP2, band interpolation and Boltzmann transport, 3 runs (12 atoms, 9 bands): from 20 s (517 irreducible k-points) to 23 s (285 irreducible k-points) on 4 vCPUs (AMD EPYC), summing to 65 s.", "BoltzTraP2, band interpolation and search for valleys (12 atoms, 9 bands, 127 irreducible k-points): 4 s on 4 vCPUs (AMD EPYC).", "Together these used 52 vCPU-minutes."]}}